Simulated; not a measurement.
{"formula": "C10H12BrNO3S", "space_group": "P2_1", "property": "band gap under pressure", "method": {"name": "r²SCAN+rVV10, from cells of slightly less and more volume with the shape and atoms relaxed, at 0 K", "program": "dft", "known_error": "In our tests of r²SCAN on nine mostly stiff crystals without moments, the gap's dE/d ln V was on average 1.0 eV from the measured one and its dE/dP 7 meV per GPa, though a soft crystal's error per GPa can be many times that."}, "notes": ["Its molecules, chains or layers are only weakly bound to one another, so the modulus, and any slope per GPa, is rough.", "The remaining notes are on the crystal's structure and ground state.", "In a crystal of molecules, the gap in r²SCAN+rVV10 was typically 35 to 45% narrower than by G₀W₀ in our tests."], "values": {"gap_slope_with_pressure_meV_per_GPa": -126, "gap_slope_with_log_volume_eV": 1.44, "least_direct_gap_slope_with_log_volume_eV": 1.29, "hydrostatic_bulk_modulus_GPa": 11.4}, "structure": {"cell": {"a": 6.144, "b": 8.1, "c": 11.365, "beta": 94.37}, "sites": [["C", "2a", 0.0233, 0, 0.0285], ["C", "2a", 0.0319, 0.2207, 0.3025], ["C", "2a", 0.081, 0.3423, 0.4026], ["C", "2a", 0.1225, 0.0113, 0.9228], ["C", "2a", 0.1308, 0.9182, 0.1241], ["C", "2a", 0.3285, 0.9421, 0.9158], ["C", "2a", 0.3378, 0.8513, 0.1163], ["C", "2a", 0.3354, 0.053, 0.3852], ["C", "2a", 0.3702, 0.1802, 0.4827], ["C", "2a", 0.4376, 0.8628, 0.0113], ["H", "2a", -0.0169, 0.3112, 0.4763], ["H", "2a", 0.0397, 0.0714, 0.8468], ["H", "2a", 0.043, 0.4677, 0.3729], ["H", "2a", 0.143, 0.7174, 0.7211], ["H", "2a", 0.1376, 0.5522, 0.9641], ["H", "2a", 0.1175, 0.2575, 0.2252], ["H", "2a", 0.2766, 0.1466, 0.5576], ["H", "2a", 0.3783, 0.9311, 0.4196], ["H", "2a", 0.4205, 0.7896, 0.1913], ["H", "2a", 0.4388, 0.0816, 0.3133], ["H", "2a", 0.4019, 0.3101, 0.9958], ["H", "2a", 0.4566, 0.6851, 0.4876], ["O", "2a", 0.0943, 0.7525, 0.3165], ["O", "2a", 0.2202, 0.4249, 0.7628], ["O", "2a", 0.3067, 0.3409, 0.4423], ["N", "2a", 0.103, 0.0557, 0.3429], ["S", "2a", 0.0111, 0.9014, 0.2601], ["Br", "2a", 0.466, 0.9502, 0.772]], "relaxed_in": "r²SCAN+rVV10", "starting_structure": "a measured one from the Crystallography Open Database"}, "ground_state": {"method": "r²SCAN+rVV10", "program": "dft", "energy_above_hull_meV_per_atom": 282, "band_gap_eV": 3.65, "magnetic_order": "none"}, "notes_on_the_results": {"notes": ["With 2% less and more volume (steps of 0.02 in ln V), and the shape and atoms relaxed, the pressure changes by +0.25 and −0.21 GPa, which is a bulk modulus of 11.4 GPa. Each 1% of volume changes a by 0.55%, b by 0.31% and c by 0.17%, and the angles too.", "The r²SCAN+rVV10 gap changes by −29 meV when squeezed and by +29 meV when stretched, so dE/d ln V is 1.44 eV and dE/dP is −126.3 meV per GPa.", "The least direct gap changes by −26 meV when squeezed and by +26 meV when stretched, so its dE/d ln V is 1.29 eV and its dE/dP is −112.9 meV per GPa.", "The remaining notes are on the crystal's structure and ground state.", "Its volume ends 7% smaller than in the measured structure from which it began. The calculation leaves out thermal and zero-point expansion."]}, "run_times": {"this_property": ["r²SCAN+rVV10 relaxation in a fixed cell, 9 runs (56 atoms, 72 k-points): from 32 s (1 step) to 2.8 min (11 steps) on 16 vCPUs (Intel Xeon), summing to 17 min.", "r²SCAN+rVV10 single point with band energies, 3 runs (56 atoms, 16 k-points, bands at 40 k-points): 27 to 38 s each on 16 vCPUs (Intel Xeon), summing to 99 s.", "Together these used 5.1 vCPU-hours."]}}